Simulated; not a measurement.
{"step": "SiH2Cl2* → SiH2Cl* + Cl*", "covered_by": "PF3*, 7 in the cell, or 4.4 a nm²", "face": "IrSi(011)", "about": "Part of a network of reactions for the thermal atomic layer deposition of IrSi on itself. The slab was cut from the crystal at rev-vdW-DF2's lattice (a = 5.556, b = 3.295, c = 6.265 Å), and is 7.4 Å thick, with its lowest 50% of atoms held and Si outermost. In rev-vdW-DF2 it had the lowest surface energy, by only 1 to 3%, of 38 endings of 9 low-index faces that aren't polar, each in its smallest cell, at chemical potentials midway between those of the film's equilibria with its two neighbouring solids. In rev-vdW-DF2's tests of this slab with Cl, CO and an adatom, a finer k-mesh than the energies' moved an energy of adsorption by up to 0.03 eV (1.6%), and more held layers by 0.07 eV (4.1%), where the percentages are of those energies' mean size.", "method": "Plane-wave PAW DFT in our DFT code. rev-vdW-DF2 made the structures and vibrations, from starts that learned potentials proposed, and r²SCAN+rVV10, optB88-vdW and RPBE are single points on those structures. optB88-vdW is close kin to rev-vdW-DF2, so their agreement shows little. RPBE has no dispersion, so it binds large fragments too weakly, to the slab and to each other. A star marks what is adsorbed. Energies are electronic, with no zero-point energy unless they say so. PET-MAD ran with D3 dispersion. The slab is Ir48Si48, with its lowest 48 atoms held, in a cell of 1.57 nm² by 27.5 Å, with a dipole correction. Its k-mesh is 2×2 shifted for structures and 2×2 shifted for energies, which are extrapolated from a Gaussian smearing of 0.2 eV. Each energy had a search for lower electronic states. rev-vdW-DF2's also tested for a magnet, and the other methods have spin only where it found one. In a bond or a structure the slab's atoms are marked (s) and the layer's (l), and z is from the slab's highest atom under the layer alone. Atoms count as bonded within 1.22 times the sum of their covalent radii plus 0.1 Å, and hollows of different stacking aren't told apart. Wavenumbers are with the slab held still, so by the reduced mass the stretch of a bond to one of its atoms is too low, by up to about half where that atom is much the lighter. The layer is held still too, so the stretch of a heavy atom's bond to one of its light atoms can be several times too low. The layer's copies are spectators, and whatever the equation names is added to them. Every structure has that same count, which stay whole on the slab but are arranged anew, and its energy is taken against the layer alone, as its own search arranged it, which needn't be the lowest way. What is added can squeeze the spectators into the rest of a small cell, which can cost more than on a wide face at this coverage. Only a metal atom that is added, bare or in a complex, may bond to spectators, and not if one of its ligands is their like. Any other bond to one counts as another species, and so as another step. Whether such a layer would form, or last at a process's temperature, isn't tested here. Each reactant and product is at its lowest found, in a cell of its own with the whole layer. But SiH2Cl2* was sought by landing the free molecule, so a lower form may lie behind a barrier. A path may pass through such a form, and the values still count from the given one.", "the_layer_alone_in_rev-vdW-DF2": {"copies_by_their_bonds": {"P to 1 Ir": 7}}, "search": "The learned potential PET-MAD began 18 scans and 40 guesses with the bonds half made, tried tops in 96 further arrangements of the spectators, and refined the lowest. DFT tried 1 of its lowest paths, and a lower one may exist. Moves between sites, of the spectators too, are taken to be faster than the step.", "known_errors": ["Against 15 barriers of small molecules on Ru, Rh, Ir and NiAl, derived from measurements (three are those of functionals that match molecular beams, one of them RPBE), the mean absolute error was 0.41 eV (46% of the mean size) in rev-vdW-DF2, 0.50 (55%) in r²SCAN+rVV10, 0.35 (39%) in optB88-vdW and 0.16 (18%) in RPBE. On average rev-vdW-DF2 put the 7 from the gas 0.56 eV (77%) too low, the 5 splittings on the surface 0.29 eV (31%) too low and the 3 recombinations 0.28 eV (22%) too high. In rev-vdW-DF2, 29 differences between them of over 0.2 eV (0.87 on average) were 58% off, and 86% had the right sign. So rev-vdW-DF2 missed our pass mark (0.2 eV and 25%, with differences under 50% off and 85% right in sign). RPBE met it. Trends between faces are barely tested. No measured case had a halogen, a precursor or a large ligand, or was on Mo or a silicide.", "That check is of clean faces. Among spectators only two values were checked, water's binding among O on Ru and CO's barrier to burning among O on Rh (with 0.44 of a layer, against the measured 0.5), and the mean absolute error was 0.18 eV (20% of the mean size) in rev-vdW-DF2, 0.33 (37%) in r²SCAN+rVV10, 0.18 (21%) in optB88-vdW and 0.27 (30%) in RPBE. These are too few for a pass.", "A lower arrangement may exist. A fragment that is no step's reactant has seldom had such a start.", "Of 161 random states and tops on covered faces, a search twice as long from another seed found one lower by over 0.1 eV for 29 (18%), by 1.12 eV at most, and only a higher one for 25. It found one for 1 of the 2 that had none.", "In 14 random cases with no spin in the narrower cells, VASP's r²SCAN+rVV10 gave the saddles' heights over their two ends within 0.008 eV of this program's on average (1.0% of their mean size), and 0.04 eV at worst."], "outcome": "The top is a saddle that was converged on DFT's forces, with a negative curvature along its mode. DFT relaxations from its two sides gave the structures before and after it. Those could stop at 0.05 eV/Å, so either may be a shelf and no true minimum.", "top_above_the_reactants_eV": {"covered": {"rev-vdW-DF2": 0.92, "r²SCAN+rVV10": 0.68, "optB88-vdW": 1.1, "RPBE": 1.98, "range": "1.30 eV, 111% of their mean size (0.42 eV without RPBE)"}, "clean": {"rev-vdW-DF2": 0.02, "r²SCAN+rVV10": 0.03, "optB88-vdW": 0.01, "RPBE": -0.01}}, "top_above_the_free_molecule_eV": {"covered": {"rev-vdW-DF2": 0.61, "r²SCAN+rVV10": 0.31, "optB88-vdW": 0.63, "RPBE": 2.17, "range": "1.86 eV, 200% of their mean size (0.32 eV without RPBE)", "signs": "agree"}, "clean": {"rev-vdW-DF2": -0.42, "r²SCAN+rVV10": -0.48, "optB88-vdW": -0.48, "RPBE": 0.23}}, "top_above_the_products_eV": {"covered": {"rev-vdW-DF2": 1.53, "r²SCAN+rVV10": 1.69, "optB88-vdW": 1.51, "RPBE": 1.27, "range": "0.42 eV, 28% of their mean size (0.18 eV without RPBE)"}, "clean": {"rev-vdW-DF2": 1.79, "r²SCAN+rVV10": 2.09, "optB88-vdW": 1.6, "RPBE": 1.55}}, "reaction_energy_eV": {"covered": {"rev-vdW-DF2": -0.61, "r²SCAN+rVV10": -1.0, "optB88-vdW": -0.41, "RPBE": 0.71, "range": "1.71 eV, 251% of their mean size (0.59 eV without RPBE)", "signs": "differ, but only by RPBE's"}, "clean": {"rev-vdW-DF2": -1.77, "r²SCAN+rVV10": -2.05, "optB88-vdW": -1.59, "RPBE": -1.56}}, "rise_of_the_top_from_the_clean_face_eV": {"rev-vdW-DF2": 1.03, "r²SCAN+rVV10": 0.79, "optB88-vdW": 1.11, "RPBE": 1.94, "range": "1.15 eV, 94% of their mean size (0.32 eV without RPBE)", "signs": "agree"}, "rates": {"about": "By transition-state theory, at kT/h over the highest in free energy of the top and the two sides, with no tunnelling, diffusion or count of equivalent paths. Where two fragments meet, a constant is per site, and is to be multiplied by both coverages. The adsorbate's atoms vibrate harmonically on a rigid slab, with imaginary modes and those under 50 cm⁻¹ raised to that, which understates the entropy of what is loosely bound. They leave out the layer's own vibrations and the entropy of its arrangements.", "°C": [200, 300, 400], "forward": {"rev-vdW-DF2_zero_point_change_to_the_top_eV": -0.04, "rev-vdW-DF2_prefactor_over_the_top_at_300_°C_per_s": "7.0e+10", "log10_rate_constant_per_s": {"rev-vdW-DF2": [1.4, 3.1, 4.2], "r²SCAN+rVV10": [4.0, 5.2, 6.0], "optB88-vdW": [-0.4, 1.5, 2.9], "RPBE": [-9.9, -6.3, -3.7], "range": [13.9, 11.5, 9.7], "range_without_RPBE": [4.4, 3.7, 3.1]}}, "backward": {"rev-vdW-DF2_zero_point_change_to_the_top_eV": -0.04, "rev-vdW-DF2_prefactor_over_the_top_at_300_°C_per_s": "7.2e+12", "log10_rate_constant_per_s": {"rev-vdW-DF2": [-3.0, -0.2, 1.7], "r²SCAN+rVV10": [-4.7, -1.6, 0.6], "optB88-vdW": [-2.8, 0.0, 1.9], "RPBE": [-0.2, 2.1, 3.7], "range": [4.5, 3.7, 3.1], "range_without_RPBE": [1.9, 1.6, 1.3]}}, "from_the_gas": {"about": "Of an ideal gas that is trapped at every collision, and then either leaves or takes this step, on 15 sites a nm². It assumes a free way to where the path begins, which may be a ready hole in the layer, so the real chance may be orders of magnitude lower.", "collisions_per_site_and_s_at_10_Pa": [8000.0, 7300.0, 6700.0], "log10_chance_per_collision_if_the_way_in_is_free": {"rev-vdW-DF2": [-11.6, -10.3, -9.4], "r²SCAN+rVV10": [-8.5, -7.8, -7.2], "optB88-vdW": [-11.9, -10.6, -9.6], "RPBE": [-28.2, -24.1, -21.1], "range": [19.7, 16.3, 13.9], "range_without_RPBE": [3.4, 2.8, 2.4]}}}, "in_rev-vdW-DF2": {"apart": {"SiH2Cl2*": "it lies clear of the slab", "Cl*": "Cl to 1 Si", "SiH2Cl*": "Si to 1 Ir; Cl to 1 Si"}, "along_the_path": {"before": {"eV_against_the_top_on_the_structures_mesh": -0.88, "parting_Cl1–Si2_Å": 2.06, "bonded": "it lies clear of the slab"}, "top": {"eV_against_the_top_on_the_structures_mesh": 0.0, "parting_Cl1–Si2_Å": 2.17, "bonded": "Cl to 1 Si; Si to 1 Ir and 1 Si; H to 1 Si"}, "after": {"eV_against_the_top_on_the_structures_mesh": -0.36, "parting_Cl1–Si2_Å": 3.06, "bonded": "Cl to 1 Si; Si to 1 Ir and 1 Si; H to 1 Si"}}, "at_the_top": {"bonds_to_the_slab_Å": {"Cl1–Si(s)": [2.35], "Si2–Ir(s)": [2.74], "Si2–Si(s)": [2.79], "H3–Si(s)": [1.78]}, "own_bonds_Å": {"Cl1–Si2": 2.17, "Si2–H3": 1.58, "Si2–H4": 1.48, "Si2–Cl5": 2.13}, "bader_charge_e": -0.17, "bader_charges_e": {"Cl1": -0.69, "Si2": 2.43, "H3": -0.66, "H4": -0.57, "Cl5": -0.68}, "work_function_eV": {"the_layer_alone": 5.32, "with_it": 5.4}, "wavenumbers_cm-1": "76i 44 98 108 162 223 257 366 401 520 694 706 1167 1573 2130", "to_the_nearest_spectators_Å": ["Cl1–F(l) 2.75", "Si2–F(l) 2.92", "Cl1–F(l) 3.12"], "structure_Å": "Cl1 0.00 0.00 2.31; Si2 2.05 0.65 1.97; H3 2.13 2.21 1.69; H4 3.23 -0.20 1.72; Cl5 2.24 0.87 4.07; Si(s) -0.64 0.08 0.05; Ir(s) 1.63 0.27 -0.71; Si(s) 1.85 2.59 -0.02; F(l) -2.68 -0.14 2.90; F(l) 4.19 2.52 2.67; F(l) -1.82 2.48 2.79"}}, "notes": ["The clean face's top is no saddle.", "The two faces' tops are bound in unlike ways, so their difference includes a change of path.", "In RPBE the reactant lies above the free molecule at this structure, so barriers and rates from that state mean little there."], "doubts": ["Some of these results are doubtful; see the notes after them."], "notes_on_the_results": {"doubts": ["In rev-vdW-DF2 1 of 5 starts of SiH2Cl2* on the clean face didn't stay as they were. The lowest of those became SiHCl* + Cl* + H*, 1.90 eV below the given state, which may be short-lived."]}, "run_times": ["a search for a fragment's layers with the learned potential PET-MAD (144 atoms): 4,819 s on 16 vCPUs (AMD EPYC).", "anneals by molecular dynamics, and relaxations with a learned potential, and not DFT (124 atoms): 102 s on one shared H100.", "relaxations with a learned potential, and not DFT (124 atoms): 2 s on one shared H100.", "rev-vdW-DF2 relaxation of a slab in our DFT code, 5 runs (124 atoms): 164 to 579 s each on 16 vCPUs (AMD EPYC, Intel Xeon).", "rev-vdW-DF2 single point on a slab in our DFT code, with a search for lower electronic states, 4 runs (124 to 129 atoms): 40 to 1,029 s each on 16 vCPUs (AMD EPYC, Intel Xeon).", "a search for a fragment's poses with the learned potential PET-MAD (101 atoms): 698 s on 16 vCPUs (AMD EPYC).", "a search for a step's saddles with the learned potential PET-MAD, 2 runs (101 to 129 atoms): 1,164 to 3,362 s each on 16 vCPUs (AMD EPYC, Intel Xeon).", "a search for a fragment's poses among spectators with the learned potential PET-MAD (129 atoms): 997 s on 16 vCPUs (Intel Xeon).", "rev-vdW-DF2 search for a saddle and its ends in our DFT code, with the learned potential PET-MAD choosing the steps (129 atoms): 5,639 s on 16 vCPUs (Intel Xeon).", "r²SCAN+rVV10 single point on a slab in our DFT code, with a search for lower electronic states, 2 runs (124 to 129 atoms): 326 to 471 s each on 16 vCPUs (Intel Xeon).", "optB88-vdW single point on a slab in our DFT code, with a search for lower electronic states, 2 runs (124 to 129 atoms): 51 to 78 s each on 16 vCPUs (AMD EPYC, Intel Xeon).", "RPBE single point on a slab in our DFT code, with a search for lower electronic states, 2 runs (124 to 129 atoms): 80 to 89 s each on 16 vCPUs (Intel Xeon).", "rev-vdW-DF2 force constants of an adsorbate by finite differences in our DFT code (129 atoms): 1,219 s on 16 vCPUs (Intel Xeon)."]}